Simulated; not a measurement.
{"formula": "Na5InGe2", "space_group": "P2_1/m", "property": "relaxed structure and formation energy", "method": {"name": "r²SCAN", "program": "dft", "known_error": "On alloys and other crystals with few anions or none in our tests, it missed measured formation enthalpies by 0.05 eV per atom and volumes by 1.5% on average. Its competing phases and elements may have used any of our builds. Put on one zero, their energies agreed within 0.13 meV per atom in nine of ten, but about one magnetic run in fifty ended in another state."}, "notes": ["A learned potential took the relaxation's first steps, and DFT finished it. No distortion of lower symmetry was looked for, except any that an order of spins or orbitals brings, so the crystal may be unstable against one.", "The hull is built from a list of measured and predicted phases of these elements, in the same method. Most of those were relaxed by a learned potential and then loosely by DFT, which in a few left the potential's cell as it was.", "A label such as Na1 counts that element's sites, in the structure's order.", "The formation energy is relative to bcc Na, tetragonal In and diamond Ge.", "Our list of phases has no other structure of this formula, so none was compared."], "caution": "Some of these results are doubtful; see the notes after them.", "structure": {"cell": {"a": 5.783, "b": 9.323, "c": 8.316, "beta": 96.49}, "sites": [["Na", "2e", 0.0774, 0.25, 0.4853], ["Na", "4f", 0.1711, 0.5689, 0.8751], ["Na", "4f", 0.4029, 0.5747, 0.3139], ["In", "2e", 0.318, 0.25, 0.0874], ["Ge", "2e", 0.0345, 0.25, 0.8347], ["Ge", "2e", 0.556, 0.25, 0.3624]], "relaxed_in": "r²SCAN", "before_relaxation": {"source": "a guess, made by putting other elements into another crystal's structure, and relaxing or resizing it with learned potentials", "space_group": "P2_1/m", "cell": {"a": 5.748, "b": 9.321, "c": 8.341, "beta": 96.37}, "sites": [["Na", "2e", 0.0762, 0.25, 0.4842], ["Na", "4f", 0.1655, 0.5699, 0.8734], ["Na", "4f", 0.4093, 0.5765, 0.3135], ["In", "2e", 0.3219, 0.25, 0.0838], ["Ge", "2e", 0.0356, 0.25, 0.8313], ["Ge", "2e", 0.5551, 0.25, 0.3609]]}}, "values": {"formation_energy_eV_per_atom": -0.174, "energy_above_hull_meV_per_atom": 0, "cohesive_energy_eV_per_atom": 2.12, "band_gap_eV": 0.3, "gap_is_direct": false, "least_direct_gap_eV": 0.61, "density_g_per_cm3": 2.8, "volume_Å3_per_atom": 27.84, "magnetic_order": "none", "dimensions_of_bonding": 3, "is_polar": false, "nearest_neighbours_Å": {"In–Ge": 2.52, "Na–Ge": 2.94}, "neighbours": {"Na1": "3 Ge (1 at 2.94, 1 at 3.06 and 1 at 3.07 Å), 8 Na at 3.59 to 3.92 Å and 1 In at 3.73 Å", "Na2": "3 Ge (1 at 3.09, 1 at 3.15 and 1 at 3.28 Å), 6 Na at 3.29 to 3.76 Å and 3 In (1 at 3.34, 1 at 3.39 and 1 at 3.51 Å)", "Na3": "3 Ge (2 at 3.14 and 1 at 3.17 Å), 8 Na at 3.27 to 3.92 Å and 1 In at 3.57 Å", "In": "2 Ge at 2.52 and 2.53 Å (172° apart) and 8 Na at 3.34 to 3.57 Å", "Ge1": "1 In at 2.52 Å and 7 Na at 2.94 to 3.28 Å", "Ge2": "1 In at 2.53 Å and 8 Na at 3.06 to 3.17 Å"}, "lowest_mixture_of_other_formulas": [{"formula": "NaGe", "space_group": "P2_1/c", "share_of_atoms": 0.5, "formation_energy_eV_per_atom": -0.212, "structure_is_from": "the Materials Project"}, {"formula": "Na2In", "space_group": "C222_1", "share_of_atoms": 0.375, "formation_energy_eV_per_atom": -0.18, "structure_is_from": "the Materials Project"}, {"formula": "Na", "share_of_atoms": 0.125}], "energy_above_that_mixture_meV_per_atom": 0}, "notes_on_the_results": {"notes": ["With a gap as narrow as this crystal's, r²SCAN can put the wrong valley lowest, as it does in Ge.", "The relaxed crystal is itself among the listed phases, one built by analogy with a form of Na₅GaGe₂.", "No moments survive from a start with parallel spins.", "The band gap is indirect, from a point near k = (0.22, 0.03, 0.39) to Γ. The least direct gap lies at a point near k = (0, 0.43, 0). Here k is in the reciprocal axes of the conventional cell.", "In r²SCAN, a gap as narrow as this crystal's is often half the real one, or less."]}, "run_times": {"relaxation_and_ground_state": ["The learned potential PET-MAD, first guess at the structure, which DFT may not use (16 atoms): 11 s on 4 vCPUs (AMD EPYC).", "r²SCAN single point, 3 runs (16 atoms): from 9 s (36 k-points, light settings) to 33 s (24 k-points, spin-polarised) on 4 vCPUs, summing to 62 s.", "r²SCAN single point (16 atoms, 84 k-points): 10 s on 16 vCPUs (Intel Xeon).", "r²SCAN relaxation (16 atoms, 40 k-points, 5 steps): 13 s on 16 vCPUs (Intel Xeon).", "r²SCAN single point with band energies, 4 runs (16 atoms, 60 k-points): from 12 s (bands at 31 k-points) to 16 s (bands at 121 k-points) on 16 vCPUs (Intel Xeon), summing to 55 s.", "Together these used 26 vCPU-minutes."]}}